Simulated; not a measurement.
{"formula": "C10H18O2", "space_group": "P2_1", "property": "spin–orbit splittings at the band edges", "method": {"name": "r²SCAN with spin–orbit coupling", "program": "dft", "known_error": "In our tests on 11 semiconductors with no atom heavier than tellurium, r²SCAN's split-off energies were typically 5% under the measured ones (in Carrier and Wei, arXiv:cond-mat/0403409), while its gaps are usually too narrow, and its spin splittings have had only one test against measurement (Sakano et al., arXiv:1205.3005)."}, "notes": ["The bands, and so the gap, were made self-consistent with spin–orbit coupling, with no atom moved.", "Coordinates of k are in the reciprocal axes of the conventional cell.", "The remaining notes are on the crystal's structure and ground state.", "In a crystal of molecules, the gap in r²SCAN+rVV10 was typically 35 to 45% narrower than by G₀W₀ in our tests."], "structure": {"cell": {"a": 5.264, "b": 9.515, "c": 9.166, "beta": 91.13}, "sites": [["C", "2a", 0.1088, 0, 0.2493], ["C", "2a", 0.1672, 0.2248, 0.3932], ["C", "2a", 0.1798, 0.2219, 0.1121], ["C", "2a", 0.2231, 0.4506, 0.2512], ["C", "2a", 0.2408, 0.1411, 0.2547], ["C", "2a", 0.2535, 0.1459, 0.5301], ["C", "2a", 0.2718, 0.1402, 0.9803], ["C", "2a", 0.2655, 0.8695, 0.2436], ["C", "2a", 0.2899, 0.3699, 0.39], ["C", "2a", 0.3014, 0.3673, 0.1177], ["H", "2a", 0.0276, 0.7341, 0.8957], ["H", "2a", 0.0184, 0.4702, 0.2461], ["H", "2a", 0.1801, 0.0376, 0.9693], ["H", "2a", 0.1783, 0.6616, 0.6459], ["H", "2a", 0.1572, 0.7838, 0.194], ["H", "2a", 0.1651, 0.0422, 0.5369], ["H", "2a", 0.201, 0.2064, 0.6261], ["H", "2a", 0.2294, 0.4267, 0.4872], ["H", "2a", 0.2347, 0.1988, 0.8796], ["H", "2a", 0.2515, 0.4235, 0.0168], ["H", "2a", 0.3172, 0.5531, 0.2531], ["H", "2a", 0.31, 0.8396, 0.357], ["H", "2a", 0.4456, 0.8864, 0.1898], ["H", "2a", 0.4464, 0.1235, 0.2602], ["H", "2a", 0.4597, 0.1321, 0.5321], ["H", "2a", 0.477, 0.1228, 0.9896], ["H", "2a", 0.4961, 0.3568, 0.3994], ["H", "2a", 0.509, 0.3545, 0.1192], ["O", "2a", 0.1024, 0.7462, 0.6045], ["O", "2a", 0.1242, 0.4939, 0.7487]], "relaxed_in": "r²SCAN+rVV10", "starting_structure": "a measured one from the Crystallography Open Database"}, "values": {"r²SCAN_gap_without_the_coupling_eV": 4.13, "r²SCAN_gap_with_the_coupling_eV": 4.13, "valence_top_at": "near k = (0.5, 0.42, −0.42)", "conduction_bottom_at": "near k = (0.21, 0, −0.08)", "valence_spin_splitting_meV": 0, "conduction_spin_splitting_meV": 0}, "ground_state": {"method": "r²SCAN+rVV10", "program": "dft", "energy_above_hull_meV_per_atom": 89, "magnetic_order": "none"}, "notes_on_the_results": {"notes": ["Without the coupling, neither edge is a threefold level that lies clear of the other bands, so no split-off energy is given.", "Spins at the valence edge: the band's two branches lie within 1 meV of each other. The edge lies 0.079 Å⁻¹ from the zone-boundary point k = (0.5, 0.5, −0.5), where time reversal makes them meet, and 1.5 meV higher than the band there. That is more than the splitting, so the edge has been moved by something else, and no linear coefficient describes it.", "Spins at the conduction edge: the band's two branches lie within 1 meV of each other. The edge is a valley away from the k-points at which time reversal makes them meet, so it has no linear coefficient.", "The remaining notes are on the crystal's structure and ground state.", "Its volume ends 7% smaller than in the measured structure from which it began. The calculation leaves out thermal and zero-point expansion."]}, "run_times": {"this_property": ["r²SCAN single point, 2 runs (60 atoms): 10 s (24 k-points) and 39 s (90 k-points) on 16 vCPUs (Intel Xeon).", "r²SCAN single point with band energies, 2 runs (60 atoms, 24 k-points): 11 s (bands at 47 k-points) and 21 s (bands at 28 k-points) on 16 vCPUs.", "r²SCAN+SOC single point with band energies (60 atoms, 24 k-points, with a search for the band edges over many further k-points): 56 s on 16 vCPUs (AMD EPYC).", "Together these used 37 vCPU-minutes."]}}